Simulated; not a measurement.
{"guest": "Rh", "face": "Mo(111)", "about": "Rh in place of Mo, from the face inwards. That bears on whether it gathers at the face of a growing film of Mo, or is buried in it. The face was cut from the crystal with a = 3.15 Å.", "method": "Plane-wave PAW DFT in VASP 6.6.1, with its usual datasets at 450 eV. rev-vdW-DF2 made the structures, from the proposals of the learned potential PET-MAD. RPBE, BEEF-vdW and r²SCAN+rVV10 are single points on those, with all lengths scaled to each one's own lattice. The face is an ideal one, in a small cell with no other defect, and energies are electronic unless they say otherwise. The slab is Mo36, 9.7 Å thick with its lowest 9 atoms held, in a cell of 0.52 nm² by 23.5 Å. Its k-mesh is 3×3 for structures and 5×5 for energies, which are extrapolated from a Gaussian smearing of 0.2 eV, and have a dipole correction. The slab's runs have no spin, and each state was tested for a magnet from one start in rev-vdW-DF2. As the clean slab relaxed, an atom moved by 0.34 Å from the ideal cut. Against rev-vdW-DF2's, lengths are +0.9% in RPBE, +0.6% in BEEF-vdW, +0.0% in r²SCAN+rVV10. The guest is counted from solid Rh, and the atom that it replaces from solid Mo.", "search": "One Mo atom was replaced in each of 4 of its planes. At each site, PET-MAD relaxed 32 starts up to 1.5 Å off the site, and DFT the lowest one or two that stayed within 2.4 Å of it and left the other atoms on theirs. Any structure in which whole planes of the film had slid was set aside, even if lower, since these values are for the unfaulted film. The guest may be lower between the atoms, on top of the face, or where a neighbour has filled the site, none of which is sought here, and nor is any barrier.", "known_errors": ["Our check against measurements, mostly quoted ones, had only lone atoms in pure metals, with no halogen and only two on a lattice site. It added the interstitials' zero-point energies. For the deepest H's energy against the enthalpy of solution in the bulk, in 14 cases (H), rev-vdW-DF2 was off by a mean 0.11 eV (24% of their mean size), and by 21% in the changes between them, which met our mark. The first figure is 42% in RPBE, 52% in BEEF-vdW and 23% in r²SCAN+rVV10. For the face's state against the deepest, beside the enthalpy of segregation, in 15 cases (C, S, Si and H), rev-vdW-DF2 was off by a mean 0.29 eV (23% of their mean size), and by 56% in the changes between them, which missed our mark. The first figure is 25% in RPBE, 25% in BEEF-vdW and 30% in r²SCAN+rVV10. Those on a lattice site were off by 0.70 eV (50%) and 0.75 eV (79%), against measurements that we had marked beforehand as weak.", "In random samples, the differences between a case's states and tops moved by a mean 0.01 eV (1% of their mean size) and at most 0.10 eV, in 174 cases, with two more k-points each way in rev-vdW-DF2. Lone atoms' formation energies then moved by a mean 0.01 eV (1% of their mean size) and at most 0.14 eV, in 171 cases. The Bader charges' grid wasn't tested.", "Our DFT code, a second code with its own datasets, differed on the energies between states and tops by a mean 0.02 eV (1% of their mean size) and at most 0.14 eV, in 122 cases, and in r²SCAN+rVV10 by a mean 0.02 eV (1% of their mean size) and at most 0.15 eV, in 122 cases. It didn't repeat the formation energies.", "On lattice sites, a larger slab moved those differences in rev-vdW-DF2 by a mean 0.11 eV (13% of their mean size) and at most 0.53 eV, in 18 cases, and the formation energies by a mean 0.09 eV (5% of their mean size) and at most 0.59 eV, in 20 cases.", "Between the atoms, a larger slab moved those differences in rev-vdW-DF2 by a mean 0.08 eV (4% of their mean size) and at most 0.37 eV, in 9 cases, and the formation energies by a mean 0.05 eV (4% of their mean size) and at most 0.20 eV, in 9 cases.", "With three times the starts, on the same potential, 1 of 119 states and 1 of 15 tops were new or over 0.05 eV lower."], "sites": [{"site_under_the_outermost_atoms_Å": 0.0, "the_guest_lies": "in the site", "formation_energy_eV": {"rev-vdW-DF2": -0.6, "RPBE": -0.67, "BEEF-vdW": -0.69, "r²SCAN+rVV10": -0.6, "range": "0.09 eV, 14% of their mean size", "signs": "agree"}, "energy_over_that_at_5.2_Å_eV": {"rev-vdW-DF2": -1.22, "RPBE": -1.29, "BEEF-vdW": -1.32, "r²SCAN+rVV10": -1.31, "range": "0.10 eV, 8% of their mean size", "signs": "agree"}, "in_rev-vdW-DF2": {"move_off_the_site_Å": 0.0, "height_over_the_clean_face's_outermost_atoms_Å": 0.0, "nearest_neighbours_Å": {"Mo": [2.48, 2.7, 2.7, 2.7, 2.96, 2.96, 2.96]}, "bader_charge_e": -0.72, "largest_move_of_a_film_atom_Å": 0.03, "it_and_its_neighbours_Å": "Rh 0.00 0.00 0.00; Mo 0.00 0.00 -2.48; Mo 1.30 -2.25 -0.72; Mo -2.60 0.00 -0.72; Mo 1.30 2.25 -0.72; Mo -1.28 -2.22 -1.49; Mo 2.56 0.00 -1.49; Mo -1.28 2.22 -1.49"}}, {"site_under_the_outermost_atoms_Å": 0.7, "the_guest_lies": "in the site", "formation_energy_eV": {"rev-vdW-DF2": -0.16, "RPBE": -0.21, "BEEF-vdW": -0.17, "r²SCAN+rVV10": -0.14, "range": "0.07 eV, 41% of their mean size", "signs": "agree"}, "energy_over_that_at_5.2_Å_eV": {"rev-vdW-DF2": -0.78, "RPBE": -0.84, "BEEF-vdW": -0.8, "r²SCAN+rVV10": -0.85, "range": "0.07 eV, 9% of their mean size", "signs": "agree"}, "in_rev-vdW-DF2": {"move_off_the_site_Å": 0.21, "height_over_the_clean_face's_outermost_atoms_Å": -0.94, "nearest_neighbours_Å": {"Mo": [2.52, 2.67, 2.67, 2.67, 2.75, 2.75, 2.75, 2.95, 2.95, 2.95]}, "bader_charge_e": -0.94, "largest_move_of_a_film_atom_Å": 0.11, "it_and_its_neighbours_Å": "Rh 0.00 0.00 -0.94; Mo 0.00 0.00 -3.46; Mo -2.63 0.00 -1.39; Mo 1.32 2.27 -1.39; Mo 1.31 -2.28 -1.39; Mo -1.29 2.24 -0.02; Mo -1.29 -2.24 -0.02; Mo 2.59 0.00 -0.02; Mo -1.26 2.19 -2.46; Mo -1.26 -2.19 -2.46; Mo 2.53 0.00 -2.46"}}, {"site_under_the_outermost_atoms_Å": 2.5, "the_guest_lies": "in the site", "formation_energy_eV": {"rev-vdW-DF2": 0.62, "RPBE": 0.62, "BEEF-vdW": 0.65, "r²SCAN+rVV10": 0.7, "range": "0.08 eV, 12% of their mean size", "signs": "agree"}, "energy_over_that_at_5.2_Å_eV": {"rev-vdW-DF2": 0.01, "RPBE": -0.01, "BEEF-vdW": 0.01, "r²SCAN+rVV10": -0.01, "range": "0.02 eV, of values near zero", "signs": "too near zero to tell"}, "in_rev-vdW-DF2": {"move_off_the_site_Å": 0.08, "height_over_the_clean_face's_outermost_atoms_Å": -2.53, "nearest_neighbours_Å": {"Mo": [2.59, 2.7, 2.72, 2.72, 2.72, 2.81, 2.81, 2.81, 3.05, 3.05, 3.06, 3.09, 3.09, 3.09]}, "bader_charge_e": -0.79, "largest_move_of_a_film_atom_Å": 0.06, "it_and_its_neighbours_Å": "Rh 0.00 0.00 -2.53; Mo 0.00 0.00 0.06; Mo 0.00 0.00 -5.23; Mo -2.60 0.00 -3.35; Mo 1.30 2.25 -3.35; Mo 1.30 -2.25 -3.35; Mo -1.29 -2.24 -1.43; Mo -1.29 2.24 -1.43; Mo 2.59 0.00 -1.43; Mo -1.27 -2.19 -4.24; Mo -1.27 2.19 -4.24; Mo 2.53 0.00 -4.24; Mo -2.52 0.00 -0.74; Mo 1.26 2.18 -0.74; Mo 1.26 -2.18 -0.74"}}, {"site_under_the_outermost_atoms_Å": 5.2, "the_guest_lies": "in the site", "formation_energy_eV": {"rev-vdW-DF2": 0.62, "RPBE": 0.63, "BEEF-vdW": 0.63, "r²SCAN+rVV10": 0.71, "range": "0.09 eV, 14% of their mean size", "signs": "agree"}, "in_rev-vdW-DF2": {"move_off_the_site_Å": 0.01, "height_over_the_clean_face's_outermost_atoms_Å": -5.2, "nearest_neighbours_Å": {"Mo": [2.63, 2.76, 2.76, 2.76, 2.76, 2.76, 2.76, 2.77, 3.12, 3.12, 3.12, 3.15, 3.15, 3.15]}, "bader_charge_e": -0.88, "largest_move_of_a_film_atom_Å": 0.05, "it_and_its_neighbours_Å": "Rh 0.00 0.00 -5.20; Mo 0.00 0.00 -7.84; Mo -2.60 0.00 -6.13; Mo 1.30 2.25 -6.13; Mo 1.30 -2.25 -6.13; Mo -1.30 2.25 -4.27; Mo -1.30 -2.25 -4.27; Mo 2.60 0.00 -4.27; Mo 0.00 0.00 -2.43; Mo -2.53 0.00 -3.38; Mo 1.27 2.19 -3.38; Mo 1.27 -2.20 -3.38; Mo -1.27 2.20 -7.07; Mo -1.27 -2.20 -7.07; Mo 2.54 0.00 -7.07"}}], "run_times": ["rev-vdW-DF2 single points on a crystal at several volumes in VASP, 2 runs (1 atoms): 353 to 361 s each on 16 vCPUs (AMD EPYC).", "RPBE single points on a crystal at several volumes in VASP, 2 runs (1 atoms): 25 to 28 s each on 16 vCPUs (AMD EPYC, Intel Xeon).", "BEEF-vdW single points on a crystal at several volumes in VASP, 2 runs (1 atoms): 242 to 420 s each on 16 vCPUs (AMD EPYC, Intel Xeon).", "r²SCAN+rVV10 single points on a crystal at several volumes in VASP, 2 runs (1 atoms): 82 to 94 s each on 16 vCPUs (AMD EPYC).", "a search with the learned potential PET-MAD, 5 runs (36 atoms): 25 to 39 s each on 16 vCPUs (AMD EPYC, Intel Xeon).", "rev-vdW-DF2 relaxation of a slab in VASP, with the learned potential PET-MAD choosing the steps, 6 runs (36 atoms): 427 to 806 s each on 16 vCPUs (AMD EPYC, Intel Xeon).", "rev-vdW-DF2 single point on a slab in VASP, with Bader's charges by critic2, 5 runs (36 atoms): 443 to 927 s each on 16 vCPUs (AMD EPYC, Intel Xeon).", "RPBE, BEEF-vdW and r²SCAN+rVV10 single points on a slab in VASP, 5 runs (36 atoms): 1,402 to 3,255 s each on 16 vCPUs (AMD EPYC, Intel Xeon).", "rev-vdW-DF2 test for spin in VASP, 5 runs (36 atoms): 955 to 1,509 s each on 16 vCPUs (AMD EPYC)."]}